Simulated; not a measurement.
{"formula": "CoNiPt6", "space_group": "P4/mmm", "property": "magnetic ground state among collinear orders", "method": {"name": "r²SCAN", "program": "dft", "known_error": "On metals of V to Ni other than oxides and halides in our tests, it told rightly whether a magnet has a net moment or is an antiferromagnet in 82 of 96, made strong magnets' net moments 14% too large on average, and gave moments to 13 of 22 that have no magnetic order. Its competing phases and elements may have used any of our builds. Put on one zero, their energies agreed within 0.13 meV per atom in nine of ten, but about one magnetic run in fifty ended in another state."}, "notes": ["The moments are spins alone, and a site's is that within a sphere whose radius is about 0.4 of its atom's shortest bond.", "A label such as Pt1 counts that element's sites, in the structure's order.", "The values with spin–orbit coupling rest on a further run, with no atom moved and the spins started along c. All the others leave it out.", "Moments that are too large can reverse the polarisation's sign, as they do in iron.", "r²SCAN puts the magnetic metals Cr, Fe and Co too low in energy beside many of their compounds, so one that has been made can seem unstable, most of all where that element is among its competing phases.", "In our tests r²SCAN made most magnetic metals' net moments too large, a few by over half. A weak moment can be several times too large, and even a large one may not be real."], "caution": "Some of these results are doubtful; see the notes after them.", "values": {"magnetic_order": "ferromagnetic", "kind_of_order_is_decided_in_this_method": true, "net_moment_μB_per_formula_unit": 4.65, "magnetisation_T": 0.47, "site_moments_μB": {"Co": 2.29, "Ni": 0.95, "Pt1": 0.27, "Pt2": 0.28, "Pt3": 0.27}, "spin_polarisation_at_fermi_level_percent": -24, "with_spin_orbit": {"sizes_of_spin_moments_μB": {"Co": 2.25, "Ni": 0.81, "Pt": 0.23}, "net_spin_moment_μB_per_formula_unit": 4.21}, "without_it_on_the_same_k_points": {"sizes_of_spin_moments_μB": {"Co": 2.27, "Ni": 0.9, "Pt": 0.26}, "net_spin_moment_μB_per_formula_unit": 4.51}, "list_of_orders": [{"order": "parallel spins", "energy_meV_per_magnetic_atom": 0}, {"order": "spins opposed in half of the Co–Co pairs at 3.85 Å, half of the Ni–Ni pairs at 3.85 Å and none of the Co–Ni pairs at 3.87 Å", "energy_meV_per_magnetic_atom": 19.9}, {"order": "spins opposed in half of the Co–Co pairs at 3.85 Å, half of the Ni–Ni pairs at 3.85 Å and half of the Co–Ni pairs at 3.87 Å", "energy_meV_per_magnetic_atom": 26}, {"order": "spins opposed in all of the Co–Co pairs at 3.85 Å, all of the Ni–Ni pairs at 3.85 Å and half of the Co–Ni pairs at 3.87 Å", "energy_meV_per_magnetic_atom": 56}, {"order": "Co opposed to Ni (spins opposed in none of the Co–Co pairs at 3.85 Å, none of the Ni–Ni pairs at 3.85 Å and all of the Co–Ni pairs at 3.87 Å)", "energy_meV_per_magnetic_atom": 84}]}, "structure": {"cell": {"a": 3.858, "c": 7.723}, "sites": [["Co", "1a", 0, 0, 0], ["Ni", "1b", 0, 0, 0.5], ["Pt", "1c", 0.5, 0.5, 0], ["Pt", "1d", 0.5, 0.5, 0.5], ["Pt", "4i", 0, 0.5, 0.2499]], "relaxed_in": "r²SCAN", "starting_structure": "a calculated one from the Alexandria database"}, "ground_state": {"method": "r²SCAN", "program": "dft", "energy_above_hull_meV_per_atom": 7}, "notes_on_the_results": {"notes": ["By their coarse meshes of k-points, the list's energies can be several meV off.", "The polarisation is averaged over about 0.1 eV, and is negative since it favours the minority spin.", "This is the lowest state found from 13 collinear starts. The list's distances and energies, per Co or Ni atom, are from rougher runs with fewer k-points, on the structure relaxed from parallel spins. With the two compared states relaxed and with the full k-points, the best other state lies 11.5 meV per Co or Ni atom higher. The list leaves out further states, from +27 up."]}}